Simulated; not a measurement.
{"formula": "MnPS4", "space_group": "C2/m", "property": "lattice thermal conductivity", "of": {"temperature_K": 300}, "method": {"name": "the phonons' Boltzmann equation with three-phonon, four-phonon and isotope scattering but none by electrons or spins, and wave-like tunnelling between branches, on forces from r²SCAN+rVV10", "program": "The DFT code, phono3py 4.13 and FourPhonon 1.3, with our own scripts for the force constants", "known_error": "In our test on six metals, against the lattice's part in published calculations that have the electrons' scattering, three came within 15% and three were about 2 to 4 times too high, and four carbides and nitrides that we checked for their high values were 4 to 9 times too high."}, "notes": ["The conductivity is a mean over directions, for the perfect lattice as it is at 0 K, whether or not that survives to this temperature.", "The force constants were fitted to the forces in 110 randomly displaced supercells, without the long-range forces of Born charges, which need a gap.", "Across weak bonds the value is the least sure: in three layered crystals, other random supercells moved it by 11 to 24%, and the ratio of the best direction to the worst by up to 37%.", "The forces are those of the antiferromagnetic state that was calculated, at 0 K. Heat that the spins carry is left out, and so is their scattering of phonons. That scattering would lower the lattice's part, above all where the spins are disordered.", "The strongest bonds set the cubic forces' share, which says little of a loosely held atom.", "The carriers' medians are weighted by the heat that each mode carries, and that of the free path needn't be the product of the other two. These medians follow whichever modes still carry the heat, so more scattering can raise them.", "The carriers' speed along a direction is only its part that way, and the figures that name no direction are of the mean.", "Branches are counted from the lowest at each wavevector.", "The phonons' mesh has 2,090 wavevectors, and a listed mode's share of the heat is that of all its equivalent wavevectors together. The modes nearest Γ also stand for the longer waves that the mesh misses, so their shares, and those of the lowest frequencies, depend on the mesh.", "Tunnelling between branches is in the conductivity, and is left out of the shares of the heat and of the medians.", "The grains' walls are taken to scatter every phonon. The values by axis within one grain include tunnelling.", "The crystal is taken as perfectly ordered, and any mixing of its elements on one kind of site, as in a solid solution, would usually lower the conductivity, and greatly if their masses differ widely.", "An element's sites are numbered in the order in which the structure lists them.", "The heat capacity and the diffusivity too are the vibrations' alone.", "The supercells' electrons are smeared by 0.2 eV, which weakens any anomaly that comes from the Fermi surface.", "Wavevectors q are in the reciprocal axes of the conventional cell.", "The remaining notes are on the crystal's structure and ground state.", "Without a U, r²SCAN+rVV10 can turn an insulating sulfide or selenide with moments into a metal, as r²SCAN did GaV₄S₈ in our tests, though most such metals had no gap in HSE06 either.", "r²SCAN+rVV10 can give a metal moments that are too large, or that the real one lacks, and can choose the wrong order."], "values": {"conductivity_W_per_m_K": 21, "conductivity_by_axis_W_per_m_K": {"a": 8.7, "b": 25, "c": 35}, "principal_conductivities_W_per_m_K": [2.4, 25, 35], "isotopically_pure_conductivity_W_per_m_K": 21, "conductivity_in_100_nm_grains_W_per_m_K": 13, "conductivity_by_axis_within_one_100_nm_grain_W_per_m_K": {"a": 4.8, "b": 17, "c": 21}, "frequency_below_which_heat_is_carried_in_100_nm_grains_cm-1": {"50%": 115, "90%": 243}, "percent_of_heat_by_the_lowest_three_branches_in_100_nm_grains": 71, "lattice_thermal_diffusivity_mm2_per_s": 10, "isochoric_heat_capacity_MJ_per_m3_K": 2.0, "heat_carriers": {"median_free_path_nm": 51, "median_speed_km_per_s": 3.9, "median_lifetime_ps": 11, "percent_of_heat_capacity_that_carries_half_the_heat": 3.2}, "heat_carriers_along_the_best_direction": {"median_speed_km_per_s": 3.7, "median_lifetime_ps": 12, "percent_of_heat_capacity_that_carries_half_the_heat": 1.8}, "heat_carriers_along_the_worst_direction": {"median_speed_km_per_s": 1.7, "median_lifetime_ps": 66, "percent_of_heat_capacity_that_carries_half_the_heat": 0.09}, "frequency_below_which_heat_is_carried_cm-1": {"50%": 92, "90%": 207}, "percent_of_heat_by_frequency_cm-1": {"0 to 50": 22, "50 to 100": 33, "100 to 150": 23, "150 to 200": 11, "200 to 250": 4, "250 to 300": 3, "over 300": 4}, "percent_of_heat_by_branch": {"1": 24, "2": 22, "3": 32, "4": 6, "5": 7, "6": 2, "7 to 18": 7}, "modes_that_carry_the_most_heat": [{"branch": 3, "at": "q = (0, 0, 1/11)", "equivalent_wavevectors": 2, "frequency_cm-1": 42, "speed_km_per_s": 7.9, "lifetime_ps": 70, "percent_of_heat": 1.5}, {"branch": 3, "at": "q = (1/5, 0, −1/11)", "equivalent_wavevectors": 2, "frequency_cm-1": 43, "speed_km_per_s": 7.9, "lifetime_ps": 59, "percent_of_heat": 1.3}, {"branch": 2, "at": "q = (1/5, 1/19, 0)", "equivalent_wavevectors": 4, "frequency_cm-1": 29, "speed_km_per_s": 4.9, "lifetime_ps": 74, "percent_of_heat": 1.0}, {"branch": 3, "at": "q = (1/5, 0, 0)", "equivalent_wavevectors": 2, "frequency_cm-1": 19, "speed_km_per_s": 3.1, "lifetime_ps": 290, "percent_of_heat": 1.0}, {"branch": 3, "at": "q = (1/5, 0, 1/11)", "equivalent_wavevectors": 2, "frequency_cm-1": 44, "speed_km_per_s": 7.4, "lifetime_ps": 62, "percent_of_heat": 0.9}, {"branch": 3, "at": "q = (1/5, 1/19, 0)", "equivalent_wavevectors": 4, "frequency_cm-1": 40, "speed_km_per_s": 6.6, "lifetime_ps": 31, "percent_of_heat": 0.8}, {"branch": 3, "at": "q = (1/5, 1/19, −1/11)", "equivalent_wavevectors": 4, "frequency_cm-1": 58, "speed_km_per_s": 7.6, "lifetime_ps": 23, "percent_of_heat": 0.8}, {"branch": 3, "at": "q = (0, 1/19, 1/11)", "equivalent_wavevectors": 4, "frequency_cm-1": 58, "speed_km_per_s": 7.6, "lifetime_ps": 21, "percent_of_heat": 0.7}], "heat_capacity_weighted_anharmonic_linewidth_percent_of_frequency": 1.2, "cubic_forces_at_classical_thermal_displacements_percent_of_harmonic": 16, "four_phonon_percent_of_heat_carrying_phonons_scattering": 6, "tunnelling_percent_of_conductivity": 1}, "structure": {"cell": {"a": 12.614, "b": 3.287, "c": 5.768, "beta": 116.07}, "sites": [["Mn", "2a", 0, 0, 0], ["P", "2d", 0, 0.5, 0.5], ["S", "4i", 0.1142, 0, 0.7813], ["S", "4i", 0.3881, 0, 0.7165]], "relaxed_in": "r²SCAN+rVV10", "starting_structure": "a calculated one from the Alexandria database"}, "ground_state": {"method": "r²SCAN+rVV10", "program": "dft", "energy_above_hull_meV_per_atom": 85, "magnetic_order": "antiferromagnetic"}, "notes_on_the_results": {"notes": ["The direction of the lowest principal value lies along the normal to b and c.", "In r²SCAN+rVV10 the crystal has no gap, or one of under 0.1 eV. Heat that electrons carry, which is most of a good metal's, is left out, and so is their scattering of phonons. In our test, InAs, InSb and black phosphorus, whose calculated gaps are under 0.1 eV, came within 13% of their measured conductivities. Cu, TiC and θ-TaN came within 15% of the lattice's part in published calculations that have that scattering, but W was 4 times as high. Al was about 2 to 3.5 times as high as published even without it. TiN, HfN, TaC and NbC, which were checked for their high values, were 4 to 9 times as high as published lattice parts.", "The conductivity would be 8% higher without four-phonon scattering, and 6% lower in the relaxation-time approximation.", "Our own correction for the longest sound waves, which phono3py's mesh samples poorly, gives 6% of the conductivity.", "By the fitted force constants, the lowest optical mode at Γ is 170 cm⁻¹, with 51% of its kinetic energy on S (30% on S1 and 21% on S2), 29% on Mn and 20% on P; and the lowest mode of the waves that double the cell, at the zone-boundary point q = (1, 0, 0), is 32 cm⁻¹, moving the atoms mostly along b, with 57% of its kinetic energy on S (29% on S2 and 28% on S1), 26% on Mn and 17% on P. Under 40 cm⁻¹ the fit can be off by tens of cm⁻¹, and can hide a weak instability. A mode can be low because its atoms are heavy, so these shares needn't show which atom is held most loosely.", "A separate calculation of its harmonic spectrum, by frozen waves, found no imaginary mode at its own wavevectors.", "The remaining notes are on the crystal's structure and ground state.", "Another structure of this formula, one built by analogy in space group C2/m too but 16% larger in volume, lies 67 meV per atom below the crystal."]}, "run_times": {"this_property": ["Drawing of randomly displaced supercells: 2 s on 4 vCPUs (Intel Xeon).", "r²SCAN+rVV10 single point, 122 runs (spin-polarised): from 26 s (48 atoms, 16 k-points) to 73 s (60 atoms, 3×3×3 k-mesh) on 16 vCPUs (AMD EPYC), summing to 93 min.", "phono3py and FourPhonon, phonon Boltzmann transport with three-phonon scattering and randomly sampled four-phonon processes, after a fit of force constants to given forces (6 atoms, 2,090 three-phonon q-points): 6.5 min on 16 vCPUs (AMD EPYC).", "Together these used 27 vCPU-hours."]}}